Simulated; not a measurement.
{"formula": "CaZn3Al4", "space_group": "P4/mmm", "property": "Bader charges", "method": {"name": "r²SCAN, with Bader's analysis of the density", "program": "our DFT code", "known_error": "In our tests on over 100 crystals, our DFT code's and VASP's mean charges of an element differed by 0.01 e in the median, and by about 0.3 e at most, in perchlorates, where our DFT code's match a calculation with all the electrons."}, "notes": ["Sites are numbered by element in the order of the structure's list, and are given only where an element's atoms differ by 0.05 e or more.", "A Bader charge is not an oxidation state: in a salt it's usually smaller, and in an alloy it also counts how the atoms share the space.", "Our own script averages the atoms' charges, and gives any maximum of the density on a bond between two like atoms of a non-metal or metalloid to those atoms.", "Electrons between the atoms, as in an electride, count as an atom's unless the density has a maximum there."], "values": {"mean_charges_e": {"Ca": 1.39, "Zn": -1.71, "Al": 0.94}, "charges_of_unlike_sites_e": {"Zn1": -2.19, "Zn2": -1.47}, "mean_basin_volumes_Å3": {"Ca": 14.4, "Zn": 25.8, "Al": 13.8}}, "structure": {"cell": {"a": 4.19, "c": 8.38}, "sites": [["Ca", "1a", 0, 0, 0], ["Zn", "1b", 0, 0, 0.5], ["Zn", "2h", 0.5, 0.5, 0.1444], ["Al", "4i", 0, 0.5, 0.3215]], "relaxed_in": "r²SCAN", "starting_structure": "a calculated one from the Alexandria database"}, "ground_state": {"method": "r²SCAN", "program": "our DFT code", "energy_above_hull_meV_per_atom": 20, "magnetic_order": "none"}, "run_times": {"this_property": ["Our DFT code, r²SCAN single point with Bader charges (8 atoms, 576 k-points): 16 s on 4 vCPUs (AMD EPYC)."]}}